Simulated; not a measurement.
{"formula": "Ag2WO4", "space_group": "Pnnm", "property": "the optical frequencies, with the atoms that move in each", "method": {"name": "lattice dynamics at Γ, starting from the crystal as relaxed in revTPSS", "program": "VASP 6.6.1", "run_in": "revTPSS", "as_run": ["VASP calculated the vibrations at Γ from displacements in revTPSS, for the relaxed crystal."], "in_general": "The harmonic frequencies at the zone centre of the primitive cell are calculated in the ground state's own method and magnetic order, for a metal or an insulator. They leave out the longitudinal shift, anharmonicity and the rest of the zone, so they can't show that a crystal is stable. Against 15 or more crystals' measurements, r²SCAN's and HSE06's highest frequency was typically 2 or 3% off, more if soft. Our DFT code gives the force constants, or VASP the forces on displaced atoms, from which our own scripts take them. The scripts impose the crystal's symmetry and the acoustic sum rule, and find the modes."}, "notes": ["VASP calculated the vibrations at Γ from displacements in revTPSS, for the relaxed crystal."], "caution": "Some of these results are doubtful; see the notes after them.", "values": {"lowest_optical_vibration_at_Γ_in_cm⁻¹": 11, "highest_vibration_at_Γ_without_the_longitudinal_shift_in_cm⁻¹": 855}, "structure": {"cell": {"a": 5.781, "b": 11.092, "c": 11.758}, "sites": [["Ag", "2a", 0, 0, 0], ["Ag", "2c", 0, 0.5, 0], ["Ag", "4e", 0, 0, 0.374], ["Ag", "8h", 0.036, 0.2359, 0.1817], ["W", "4f", 0, 0.5, 0.3486], ["W", "4g", 0.4399, 0.7538, 0], ["O", "4g", 0.1628, 0.6727, 0], ["O", "4g", 0.3583, 0.0922, 0], ["O", "8h", 0.1042, 0.8092, 0.381], ["O", "8h", 0.1899, 0.5794, 0.2543], ["O", "8h", 0.2142, 0.3741, 0.3856]], "relaxed_in": "revTPSS", "starting_structure": "a calculated one from the Materials Project"}, "notes_on_the_results": {"notes": ["Optical vibrations at Γ in cm⁻¹, each with the element that has the largest share of its kinetic energy: 11 (58% Ag), 17 (78% Ag), 23 (58% Ag), 28 (93% Ag), 31 (96% Ag), 31 (77% Ag), 32 (82% Ag), 34 (66% Ag), 35 (83% Ag), 36 (87% Ag), 39 (90% Ag), 40 (96% Ag), 40 (41% W), 41 (84% Ag), 43 (99% Ag), 44 (89% Ag), 44 (92% Ag), 45 (97% Ag), 45 (80% Ag), 48 (87% Ag), 48 (43% Ag), 50 (69% Ag), 51 (97% Ag), 51 (98% Ag), 54 (63% Ag), 57 (35% Ag), 58 (58% W), 58 (77% Ag), 61 (62% Ag), 62 (79% Ag), 66 (78% Ag), 66 (97% Ag), 66 (53% Ag), 69 (94% Ag), 71 (91% Ag), 72 (48% W), 77 (82% Ag), 78 (52% Ag), 79 (72% Ag), 79 (53% Ag), 79 (93% Ag), 80 (96% Ag), 81 (58% W), 88 (97% Ag), 88 (55% Ag), 94 (72% Ag), 94 (39% Ag), 96 (95% Ag), 102 (95% Ag), 105 (48% Ag), 107 (46% Ag), 110 (75% W), 115 (57% W), 118 (66% Ag), 119 (69% Ag), 120 (74% W), 120 (39% O), 121 (71% Ag), 121 (61% Ag), 123 (43% W), 126 (57% W), 135 (56% Ag), 139 (65% Ag), 144 (73% O), 152 (87% O), 158 (87% O), 159 (56% Ag), 161 (54% Ag), 169 (85% O), 174 (75% W), 176 (42% O), 177 (46% O), 178 (77% W), 179 (66% O), 182 (92% O), 183 (73% O), 189 (61% W), 196 (51% W), 198 (47% W), 198 (51% O), 203 (76% O), 211 (88% O), 212 (88% O), 212 (97% O), 214 (74% O), 221 (97% O), 240 (89% O), 244 (77% O), 246 (97% O), 247 (89% O), 252 (70% O), 262 (79% O), 263 (88% O), 280 (95% O), 280 (96% O), 288 (99% O), 290 (93% O), 290 (97% O), 290 (82% O), 294 (98% O), 296 (84% O), 316 (97% O), 317 (92% O), 318 (94% O), 319 (93% O), 323 (91% O), 329 (84% O), 330 (85% O), 339 (97% O), 341 (98% O), 343 (97% O), 350 (97% O), 352 (99% O), 354 (94% O), 355 (93% O), 376 (89% O), 381 (96% O), 383 (89% O), 384 (97% O), 386 (98% O), 386 (96% O), 396 (97% O), 404 (97% O), 413 (90% O), 416 (90% O), 437 (94% O), 441 (94% O), 478 (99% O), 478 (99% O), 485 (100% O), 485 (99% O), 487 (100% O), 487 (100% O), 550 (95% O), 559 (95% O), 570 (96% O), 574 (94% O), 581 (93% O), 587 (97% O), 619 (96% O), 627 (95% O), 647 (96% O), 648 (94% O), 653 (95% O), 666 (93% O), 691 (92% O), 692 (91% O), 696 (93% O), 699 (92% O), 700 (92% O), 700 (90% O), 708 (94% O), 719 (90% O), 764 (91% O), 769 (90% O), 783 (91% O), 787 (90% O), 802 (98% O), 803 (99% O), 806 (98% O), 808 (98% O), 838 (97% O), 840 (97% O), 850 (96% O), 855 (96% O). In a polar crystal these are the transverse frequencies.", "The lowest frequency is too near zero to tell whether the crystal would distort, since for such a vibration a real one under 20 cm⁻¹ can't be told from an imaginary one.", "Each element's frequency in cm⁻¹, if one of its atoms moved in every primitive cell, all in step, with the other atoms held, as a root mean square over sites and directions: Ag 96, W 245 and O 474. The root mean square of all the frequencies at Γ, with the three acoustic ones as zero, is 373 cm⁻¹."], "on_the_method": {"caveats": ["The lowest frequency is too near zero to tell whether the crystal would distort, since for such a vibration a real one under 20 cm⁻¹ can't be told from an imaginary one."]}}, "run_times": {"this_calculation": ["VASP, revTPSS forces in one displaced cell for Γ phonons, 90 runs (56 atoms, 24 k-points): 33 min to 1.8 h each on 16 vCPUs, summing to 78 h."]}}